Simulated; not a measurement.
{"formula": "C6H4ClIO2S", "space_group": "P2_1/c", "property": "relaxed structure and formation energy", "method": {"name": "r²SCAN+rVV10", "program": "dft", "known_error": "On molecular and organic crystals with hydrogen in our tests, none with a Hubbard U, it put 14 formation energies 0.1 eV per atom below their measured enthalpies, and made volumes 5% too small, on average. Its competing phases and elements may have used any of our builds. Put on one zero, their energies agreed within 0.13 meV per atom in nine of ten, but about one magnetic run in fifty ended in another state."}, "notes": ["The values with spin–orbit coupling rest on a further run, with no atom moved. All the others leave it out.", "The hull is built from a list of measured and predicted phases of these elements, in the same method. Most of those were relaxed by a learned potential and then loosely by DFT, which in a few left the potential's cell as it was.", "The formation energy leaves out zero-point energy, which matters with so much hydrogen.", "The cohesive energy is relative to free atoms, and not to free molecules.", "An organic compound can lie far above the hull and still keep, since its bonds change only over high barriers.", "The groups are judged by their atoms' distances, and leave out bonds to metals.", "A label such as C1 counts that element's sites, in the structure's order.", "The formation energy is relative to graphite, H₂ molecules, O₂ molecules, orthorhombic S₈, solid I₂ and Cl₂ molecules.", "Our list of phases has no other structure of this formula, so none was compared.", "In a crystal of molecules, the gap in r²SCAN+rVV10 was typically 35 to 45% narrower than by G₀W₀ in our tests.", "With spin–orbit coupling a gap in r²SCAN+rVV10 is usually too narrow, so it needn't be nearer the real one than the gap without."], "caution": "Some of these results are doubtful; see the notes after them.", "structure": {"cell": {"a": 8.285, "b": 12.66, "c": 9.537, "beta": 124.58}, "sites": [["C", "4e", 0.0283, 0.0884, 0.1627], ["C", "4e", 0.0389, 0.5137, 0.7212], ["C", "4e", 0.1857, 0.1313, 0.1669], ["C", "4e", 0.2051, 0.5751, 0.7814], ["C", "4e", 0.3543, 0.0699, 0.2312], ["C", "4e", 0.3628, 0.5337, 0.7858], ["H", "4e", 0.0848, 0.045, 0.7818], ["H", "4e", 0.1036, 0.6348, 0.3881], ["H", "4e", 0.2127, 0.6551, 0.825], ["H", "4e", 0.4932, 0.5805, 0.8322], ["O", "4e", 0.2834, 0.5365, 0.1685], ["O", "4e", 0.3824, 0.721, 0.1659], ["S", "4e", 0.429, 0.6179, 0.2406], ["I", "4e", 0.1459, 0.2161, 0.5677], ["Cl", "4e", 0.4913, 0.1391, 0.0136]], "relaxed_in": "r²SCAN+rVV10", "before_relaxation": {"source": "a measured one from the Crystallography Open Database", "space_group": "P2_1/c", "cell": {"a": 8.338, "b": 12.741, "c": 9.693, "beta": 124.24}, "sites": [["C", "4e", 0.0273, 0.0915, 0.1613], ["C", "4e", 0.034, 0.5095, 0.7156], ["C", "4e", 0.1847, 0.1342, 0.1674], ["C", "4e", 0.1978, 0.5718, 0.7755], ["C", "4e", 0.3514, 0.072, 0.2313], ["C", "4e", 0.3563, 0.531, 0.7824], ["H", "4e", 0.0743, 0.0369, 0.788], ["H", "4e", 0.0864, 0.6324, 0.3808], ["H", "4e", 0.2009, 0.6416, 0.8113], ["H", "4e", 0.468, 0.5732, 0.8218], ["O", "4e", 0.2894, 0.5382, 0.1689], ["O", "4e", 0.3851, 0.7206, 0.1646], ["S", "4e", 0.4312, 0.6193, 0.2389], ["I", "4e", 0.1508, 0.213, 0.5746], ["Cl", "4e", 0.4948, 0.1409, 0.0238]]}}, "values": {"formation_energy_eV_per_atom": -0.189, "energy_above_hull_meV_per_atom": 312, "cohesive_energy_eV_per_atom": 4.66, "band_gap_eV": 3.12, "gap_is_direct": true, "least_direct_gap_eV": 3.12, "density_g_per_cm3": 2.44, "volume_Å3_per_atom": 13.73, "magnetic_order": "none", "formation_energy_with_spin_orbit_eV_per_atom": -0.188, "band_gap_with_spin_orbit_eV": 2.99, "least_direct_gap_with_spin_orbit_eV": 3.03, "covalent_groups_of_non_metals_per_formula_unit": {"C6H4ClIO2S": 1}, "dimensions_of_bonding": 0, "is_polar": false, "nearest_neighbours_Å": {"C–H": 1.08, "C–C": 1.39, "O–S": 1.43, "S–Cl": 2.06, "C–I": 2.09}, "neighbours": {"C1, C2, C4 and C6": "1 H at 1.08 Å and 2 C at 1.39 to 1.40 Å (C–C–C 120 to 121°)", "C3": "2 C at 1.39 and 1.40 Å (119° apart) and 1 I at 2.09 Å", "C5": "2 C at 1.40 Å (121° apart) and 1 S at 1.77 Å", "H1, H2, H3 and H4": "1 C at 1.08 Å", "O1 and O2": "1 S at 1.43 Å", "S": "2 O at 1.43 Å (120° apart), 1 C at 1.77 Å and 1 Cl at 2.06 Å", "I": "1 C at 2.09 Å", "Cl": "1 S at 2.06 Å"}, "lowest_mixture_of_other_formulas": [{"formula": "C", "share_of_atoms": 0.383}, {"formula": "(H3O)Cl", "space_group": "R3m", "share_of_atoms": 0.25, "formation_energy_eV_per_atom": -0.969, "structure_is_from": "the Materials Project"}, {"formula": "(H3O)Cl·2H2O", "space_group": "Cc", "share_of_atoms": 0.183, "formation_energy_eV_per_atom": -1.036, "structure_is_from": "the Materials Project"}, {"formula": "I2", "share_of_atoms": 0.067}, {"formula": "S", "share_of_atoms": 0.067}, {"formula": "CO2", "space_group": "Pa-3", "share_of_atoms": 0.05, "formation_energy_eV_per_atom": -1.384, "structure_is_from": "the Materials Project"}], "energy_above_that_mixture_meV_per_atom": 312}, "measured": ["Measured at 93 K: a = 8.338 Å, b = 12.741 Å, c = 9.693 Å and β = 124.24° (Robertson et al., Acta Crystallographica E, 2006; COD 2208106). The relaxed volume is 3.2% smaller. In the measured cell, the relaxed fractional coordinates put every atom but H within 0.09 Å of its measured place, and every H within 0.21 Å. A measured place of H is often rough, above all where it was found with X-rays, which hardly see H and put it too near the atom that it is bonded to.", "Measured: volume 14.19 Å³/atom (93 K, diffraction)."], "notes_on_the_results": {"notes": ["DFT reaches this structure both by itself and after a learned potential has taken the relaxation's first steps. No distortion of lower symmetry was looked for, except any that an order of spins or orbitals brings, so the crystal may be unstable against one.", "The strongest bonds, judged by their lengths, form separate C₆H₄O₂SICl groups, and the shortest contact between those is H–O at 2.64 Å. Between atoms other than H it is O–Cl at 3.03 Å.", "The relaxed crystal is itself among the listed phases, and the Materials Project or the COD lists a sample in its space group.", "No moments survive from a start with parallel spins.", "The band gap is direct, at Γ.", "Its band edges weren't searched for again with spin–orbit coupling, so its gap with that may be too wide."]}, "run_times": {"relaxation_and_ground_state": ["The learned potential PET-MAD, first guess at the structure, which DFT may not use (60 atoms): 27 s on 4 vCPUs (Intel Xeon).", "r²SCAN+rVV10 single point, 3 runs (60 atoms): from 12 s (8 k-points) to 26 s (12 k-points, spin-polarised) on 16 vCPUs, summing to 52 s.", "r²SCAN+rVV10 relaxation, 5 runs (60 atoms): from 9 s (12 k-points, 2 steps) to 71 s (8 k-points, 6 steps) on 16 vCPUs, summing to 3.9 min.", "r²SCAN+rVV10 single point with band energies, 2 runs (60 atoms, 12 k-points): 16 s (bands at 22 k-points) and 35 s (bands at 48 k-points) on 16 vCPUs.", "r²SCAN+rVV10+SOC single point with band energies (60 atoms, 8 k-points, bands at 12 k-points): 39 s on 16 vCPUs (Intel Xeon).", "Together these used 1.7 vCPU-hours."]}}